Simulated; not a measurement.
{"formula": "Pt5Zn2Si", "space_group": "Pbam", "property": "electric field gradients and quadrupole couplings", "method": {"name": "r²SCAN", "program": "dft", "known_error": "These runs use's own PAW data, which differ from the ground state's."}, "notes": ["The gradients are for atoms at rest. Vzz is the tensor's principal value of largest size. A coupling is the size of eQVzz/h, for the isotope's tabulated quadrupole moment Q (Stone, IAEA, INDC(NDS)-0833, 2021). A site's number counts its element's sites in the structure's order.", "Spin–orbit coupling is left out, which can move the gradients at and beside Pt. In our tests it moved some heavy elements' by next to nothing, and Bi's in Bi₂Se₃ by over half."], "caution": "Some of these results are doubtful; see the notes after them.", "structure": {"cell": {"a": 5.477, "b": 10.496, "c": 3.997}, "sites": [["Pt", "2a", 0, 0, 0], ["Pt", "4g", 0.0811, 0.2709, 0], ["Pt", "4h", 0.1848, 0.5995, 0.5], ["Zn", "4h", 0.1541, 0.8538, 0.5], ["Si", "2c", 0, 0.5, 0]], "relaxed_in": "r²SCAN", "starting_structure": "a calculated one from the Alexandria database"}, "values": {"sites": {"Pt1": {"Vzz_1e21_V_per_m2": 13.8, "asymmetry": 0.27, "Vzz_axis": "at 55° to its shortest bond (to Zn)"}, "Pt2": {"Vzz_1e21_V_per_m2": -10.6, "asymmetry": 0.08, "Vzz_axis": "at 69° to its shortest bond (to Si)"}, "Pt3": {"Vzz_1e21_V_per_m2": 5.36, "asymmetry": 0.82, "Vzz_axis": "at 56° to its shortest bond (to Si)"}, "Zn": {"Vzz_1e21_V_per_m2": 2.94, "asymmetry": 0.01, "isotope": "67Zn", "quadrupole_coupling_size_MHz": 8.69, "highest_NQR_line_MHz": 2.61}, "Si": {"Vzz_1e21_V_per_m2": 3.67, "asymmetry": 0.35}}}, "ground_state": {"method": "r²SCAN", "program": "dft", "energy_above_hull_meV_per_atom": 15, "magnetic_order": "none"}, "notes_on_the_results": {"notes": ["By Löwdin's projections in the DFT code, Pt1's d orbitals hold 9.20 electrons, and dxy + dx²−y² − (dxz + dyz)/2 − dz² is −0.01, with z along the axis of Vzz; Pt2's d orbitals hold 9.18 electrons, and dxy + dx²−y² − (dxz + dyz)/2 − dz² is +0.03, with z along the axis of Vzz; Pt3's d orbitals hold 9.13 electrons, and dxy + dx²−y² − (dxz + dyz)/2 − dz² is −0.04, with z along the axis of Vzz. These counts move charge from anions to cations, so they compare only between sites with like neighbours, and to about 0.03 electron. A positive imbalance makes Vzz more positive, but uneven p orbitals, which aren't counted, often outweigh it.", "The gradient at Pt1, Pt2 and Pt3 is what is left of large parts that cancel.", "At Zn and Si, a coarser mesh of k-points may change the gradient by up to a quarter, or by 0.04 × 10²¹ V/m² where it is small.", "We haven't compared a gradient at Pt1, Pt2 and Pt3 with measurement, so the known error doesn't cover it.", "Where the asymmetry is near 1, Vzz's sign and axis say little."]}, "run_times": {"this_property": ["r²SCAN single point with electric field gradients (16 atoms, 768 k-points): 2.2 min on 4 vCPUs (Intel Xeon).", "r²SCAN single point with electric field gradients on a coarser k-mesh as a check (16 atoms, 400 k-points): 32 s on 4 vCPUs (Intel Xeon).", "r²SCAN single point (16 atoms, 360 k-points): 19 s on 16 vCPUs (AMD EPYC).", "Together these used 16 vCPU-minutes."]}}